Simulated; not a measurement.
{"formula": "AlTi4N3", "space_group": "P6_3/mmc", "property": "the optical frequencies, with the atoms that move in each", "method": {"name": "lattice dynamics at Γ, starting from the crystal as relaxed in PBE", "program": "our DFT code", "run_in": "PBE", "as_run": ["Our DFT code calculated the vibrations at Γ by perturbation theory in PBE, for the relaxed crystal."], "in_general": "The harmonic frequencies at the zone centre of the primitive cell are calculated in the ground state's own method and magnetic order, for a metal or an insulator. They leave out the longitudinal shift, anharmonicity and the rest of the zone, so they can't show that a crystal is stable. Against 15 or more crystals' measurements, r²SCAN's and HSE06's highest frequency was typically 2 or 3% off, more if soft. Our DFT code gives the force constants, or VASP the forces on displaced atoms, from which our own scripts take them. The scripts impose the crystal's symmetry and the acoustic sum rule, and find the modes."}, "notes": ["Our DFT code calculated the vibrations at Γ by perturbation theory in PBE, for the relaxed crystal."], "values": {"lowest_optical_vibration_at_Γ_in_cm⁻¹": 67, "highest_vibration_at_Γ_without_the_longitudinal_shift_in_cm⁻¹": 595}, "structure": {"cell": {"a": 2.993, "c": 23.47}, "sites": [["Al", "2c", "1/3", "2/3", 0.25], ["Ti", "4e", 0, 0, 0.1542], ["Ti", "4f", "1/3", "2/3", 0.0539], ["N", "2a", 0, 0, 0], ["N", "4f", "1/3", "2/3", 0.6055]], "relaxed_in": "PBE", "starting_structure": "a measured one from the Crystallography Open Database"}, "notes_on_the_results": {"notes": ["Optical vibrations at Γ in cm⁻¹, each with the element that has the largest share of its kinetic energy: 67 (×2, 81% Ti), 95 (×2, 62% Ti), 102 (81% Ti), 138 (×2, 88% Ti), 152 (66% Ti), 156 (×2, 65% Al), 179 (×2, 63% Al), 206 (×2, 97% Ti), 211 (×2, 74% Ti), 219 (88% Ti), 227 (×2, 100% Ti), 228 (×2, 92% Ti), 272 (51% Al), 326 (62% Al), 339 (96% Ti), 369 (60% Ti), 393 (100% Ti), 400 (87% Ti), 483 (×2, 89% N), 483 (×2, 89% N), 546 (82% N), 547 (82% N), 561 (88% N), 563 (88% N), 566 (×2, 89% N), 567 (×2, 89% N), 577 (×2, 88% N), 579 (×2, 88% N), 587 (95% N), 595 (95% N).", "Each element's frequency in cm⁻¹, if one of its atoms moved in every primitive cell, all in step, with the other atoms held, as a root mean square over sites and directions: Al 220, Ti 265 and N 522. That leaves out the forces between an atom and its own copies, the nearest 3.0 Å away, so an atom that moved alone could be far faster. The root mean square of all the frequencies at Γ, with the three acoustic ones as zero, is 378 cm⁻¹."]}, "run_times": {"this_calculation": ["Our DFT code, PBE DFPT Γ-point phonons with their ground state (16 atoms, 867 k-points): 4.5 min on 16 vCPUs (AMD EPYC)."]}}